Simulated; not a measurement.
{"formula": "AgTaF6", "space_group": "P4_2/mcm", "property": "Seebeck coefficient against doping and temperature", "of": {"carriers": "electrons"}, "method": {"name": "Boltzmann equation at a constant relaxation time, on r²SCAN's bands with spin–orbit coupling", "program": "The DFT code and BoltzTraP2 26.3.1", "known_error": "In our only tests with gaps over 1 eV in r²SCAN, on three oxides and TiCoSb, whose gaps reach 2.2 eV, it fell short of all 14 measured coefficients, typically by a third. Our checks add no k-points between the lines that a note describes, so a value can occasionally be off by several times what they show, above all where many bands cross near an edge, as in a supercell."}, "notes": ["Each mass is that of one parabolic band with as many electrons and the same conductivity or Seebeck coefficient.", "The values without an axis are for grains of all orientations side by side.", "While one sign of carrier conducts, the coefficient depends on how the relaxation time changes with energy, and not on its length. The second set of values has scattering in proportion to the density of states, which in doped crystals missed measurements by more, nearly always falling short, and sometimes had the wrong sign.", "Doping only moves the Fermi level in the static crystal's bands, which is crude at 10²¹ per cm³. Phonon drag and polarons are left out, and whether the crystal can be so doped or so heated isn't calculated.", "The remaining notes are on the crystal's structure and ground state.", "r²SCAN puts Cu's and Ag's filled d levels too high, so such a compound's gap is typically 1 to 2 eV too narrow, and can close.", "With spin–orbit coupling a gap in r²SCAN is usually too narrow, so it needn't be nearer the real one than the gap without."], "caution": "Some of these results are doubtful; see the notes after them.", "structure": {"cell": {"a": 5.009, "c": 9.374}, "sites": [["Ag", "2b", 0, 0, 0.25], ["Ta", "2c", 0.5, 0.5, 0], ["F", "4i", 0.2303, 0.2303, 0], ["F", "8o", 0.308, 0.308, 0.3574]], "relaxed_in": "r²SCAN", "starting_structure": "a measured one from the Crystallography Open Database"}, "values": {"net_doping_per_cm3": [1e+18, 1e+19, 1e+20, 1e+21], "seebeck_coefficient_microvolt_per_K": {"300 K": [-629, -433, -252, -128], "600 K": [-793, -595, -398, -209], "900 K": [-841, -643, -445, -248]}, "seebeck_coefficient_with_scattering_by_density_of_states_microvolt_per_K": {"300 K": [-539, -342, -154, 6], "600 K": [-699, -501, -303, -108], "900 K": [-765, -567, -368, -170]}, "seebeck_coefficient_by_axis_microvolt_per_K": {"a": {"300 K": [-635, -439, -258, -134], "600 K": [-794, -596, -399, -209], "900 K": [-838, -640, -441, -244]}, "c": {"300 K": [-608, -411, -229, -102], "600 K": [-789, -591, -394, -210], "900 K": [-854, -656, -458, -264]}}, "conductivity_over_relaxation_time_1e18_per_ohm_m_s": {"300 K": [0.005, 0.049, 0.42, 2.1], "600 K": [0.0011, 0.011, 0.11, 0.94], "900 K": [0.00061, 0.0061, 0.061, 0.56]}, "conductivity_over_relaxation_time_by_axis_1e18_per_ohm_m_s": {"a": {"300 K": [0.0059, 0.058, 0.5, 2.6], "600 K": [0.0014, 0.014, 0.14, 1.2], "900 K": [0.00074, 0.0074, 0.073, 0.67]}, "c": {"300 K": [0.0032, 0.032, 0.26, 1.1], "600 K": [0.00065, 0.0065, 0.064, 0.52], "900 K": [0.00036, 0.0036, 0.035, 0.32]}}, "fermi_level_above_the_conduction_band_bottom_eV": {"300 K": [-0.13, -0.07, -0.01, 0.06], "600 K": [-0.37, -0.25, -0.14, -0.01], "900 K": [-0.63, -0.46, -0.28, -0.09]}, "conductivity_mass_in_electron_masses": {"300 K": [5.6, 5.7, 6.7, 13], "600 K": [24, 25, 25, 30], "900 K": [46, 46, 46, 51]}, "seebeck_mass_in_electron_masses": {"300 K": [2.9, 2.9, 3.2, 4.9], "600 K": [5.1, 5.1, 5.1, 5.2], "900 K": [4.9, 4.9, 4.9, 4.8]}, "highest_power_factor_over_relaxation_time_1e10_W_per_m_K2_s": {"300 K": 3.5, "600 K": 4.1, "900 K": 3.4}, "doping_at_that_power_factor_per_cm3": {"300 K": 7e+20, "600 K": 1e+21, "900 K": 1e+21}, "seebeck_coefficient_at_that_power_factor_microvolt_per_K": {"300 K": -144, "600 K": -209, "900 K": -248}, "gap_of_these_bands_eV": 3.83}, "ground_state": {"method": "r²SCAN", "program": "dft", "energy_above_hull_meV_per_atom": 0, "magnetic_order": "none"}, "notes_on_the_results": {"notes": ["The electrons are so heavy that they may hop rather than move in bands, which the calculation assumes.", "The bands have a gap of 3.83 eV, against a gap of 3.96 eV without spin–orbit coupling.", "Within 0.3 eV of their bottom, the conduction bands have minima at Γ (one valley), at M (one valley, 0.10 eV higher), at X (2 valleys, 0.10 eV higher), at Γ (one valley, 0.11 eV higher) and further off at other points. Valleys with a barrier of under 15 meV between them count as one. Where two bands cross, the interpolation can make the crossing look like a valley.", "The sums count the calculated bands' states within 1.2 eV of the band edges, with BoltzTraP2's limit on the Fermi function's argument (fd._FD_XMAX) set to 60. For the second set, our script finds the mean squared velocity at each energy in bins of 0.005 meV, on up to eight randomly shifted k-meshes.", "BoltzTraP2 interpolated the bands from 119 k-points that symmetry leaves distinct, and misses further points near the edges by about 1 meV. The crystal's lattice planes lie up to 9.4 Å apart, so each k-point near a band edge was put on a line of 12 across the zone, at right angles to those planes. As a check, the sums were repeated with lines of half as many, and with a Fourier series that is smoother from one line to the next, each time with other random shifts. That changes the given tables of Seebeck coefficients and conductivities by 4% or less, with a coefficient's size taken as at least 86 μV/K and at most 500.", "The highest power factor is sought among the dopings of 10¹⁷ to 10²¹ per cm³ that give the coefficient the carriers' own sign, and leave the Fermi level within 0.5 eV of the gap. At 600 and 900 K it is still rising at one of those limits."]}, "run_times": {"this_property": ["r²SCAN+SOC single point with band energies, 2 runs (16 atoms, 75 k-points): 11 s (bands at 31 k-points) and 14 s (bands at 30 k-points) on 16 vCPUs (AMD EPYC).", "r²SCAN+SOC single point with band energies (16 atoms, 75 k-points, bands at 92 k-points): 3.5 min on 4 vCPUs (Intel Xeon).", "BoltzTraP2, band interpolation and Boltzmann transport, 3 runs (16 atoms, 18 bands): from 18 s (67 irreducible k-points) to 28 s (119 irreducible k-points) on 4 vCPUs (AMD EPYC), summing to 65 s.", "BoltzTraP2, band interpolation and search for valleys (16 atoms, 18 bands, 33 irreducible k-points): 3 s on 4 vCPUs (AMD EPYC).", "Together these used 25 vCPU-minutes."]}}